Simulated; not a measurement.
{"formula": "Na3LiRu2O6", "space_group": "C2/m", "property": "magnetic ordering temperature, exchange couplings and magnons", "method": {"name": "r²SCAN fit to collinear orders' energies, with a classical Monte Carlo", "program": "The DFT code and UppASD 6.0.2", "known_error": "On insulators in our tests, it came within a quarter of the measured ordering temperature for 8 of 17, and was mostly too high."}, "notes": ["The couplings are from the energies of collinear orders, with the relaxed crystal held. 20 runs were made, in cells of up to 24 atoms. The k-meshes have 80 to 160 points. The order's distortion, which is averaged out of the structure, is left out of these runs too. It lowers the calculated order, so the model can understate that order's stability and its ordering temperature.", "The Curie–Weiss temperature is much rougher than an ordering temperature, and can have the wrong sign where couplings compete.", "A coupling's neighbours are the number of such pairs that an atom of its first site has, on average.", "With the same couplings, quantum spins S would have mean-field and Curie–Weiss temperatures (S + 1)/S times as large as these classical ones.", "The remaining notes are on the crystal's structure and ground state.", "r²SCAN can choose the wrong magnetic order, or give one to a crystal that really has none."], "caution": "Some of these results are doubtful; see the notes after them.", "values": {"neel_temperature_K": 78, "mean_field_temperature_K": 277, "curie_weiss_temperature_K": 205, "model_keeps_the_order": true, "magnon_bandwidth_meV": 122, "fastest_magnon_speed_km_per_s": 15, "mean_spins_with_what_they_induce_μB": {"Ru": 2.0}, "chief_couplings": [{"pair": "Ru–Ru", "distance_Å": 3.06, "neighbours": 1, "spins": "parallel", "J_meV": 37.3}, {"pair": "Ru–Ru", "distance_Å": 3.06, "neighbours": 2, "spins": "half opposed", "J_meV": 19.1}, {"pair": "Ru–Ru", "distance_Å": 5.28, "neighbours": 4, "spins": "half opposed", "J_meV": 2.9}, {"pair": "Ru–Ru", "distance_Å": 5.34, "neighbours": 2, "spins": "opposed", "J_meV": -8.3}, {"pair": "Ru–Ru", "distance_Å": 6.04, "neighbours": 1, "spins": "opposed", "J_meV": -17.8}]}, "structure": {"cell": {"a": 5.339, "b": 9.101, "c": 5.534, "beta": 108.8}, "sites": [["Na", "2a", 0, 0, 0], ["Na", "4g", 0, 0.3403, 0], ["Li", "2d", 0, 0.5, 0.5], ["Ru", "4h", 0, 0.1683, 0.5], ["O", "4i", 0.215, 0, 0.7034], ["O", "8j", 0.2416, 0.3223, 0.7045]], "relaxed_in": "r²SCAN", "starting_structure": "a calculated one from the Open Quantum Materials Database"}, "ground_state": {"method": "r²SCAN", "program": "dft", "energy_above_hull_meV_per_atom": 0, "magnetic_order": "antiferromagnetic"}, "notes_on_the_results": {"notes": ["They are fitted to E = −Σ J e·e over pairs of unit vectors, so a positive J favours parallel spins. There are 7 couplings, out to 6.0 Å, which take in those of longer bonds. Of the couplings, 2 are too small to tell from none, and taken as none. The fit misses the energies by 3.0 meV per spin, where those energies span 69 meV per spin. So large a misfit could hide weak couplings that matter, so the results are rough.", "All of one atom's couplings add up to: Ru +71.7 meV. In such a sum each counts as positive where it favours this order. In the model, parallel spins lie 9.3 meV per spin above this order, with the structure held.", "In the model this order is stable against every small turn, so no spiral, canting or other order lies lower.", "In one direction its order has next to no stiffness, since its layers or chains are hardly coupled or since couplings cancel, and a lone layer or chain of such spins never quite orders. So the Monte Carlo's figure is only an estimate: the temperature at which the order spreads across the finite sample that was simulated, or across one of its layers. Whether and where the real crystal orders would depend on its anisotropy and on quantum fluctuations, which are left out.", "The magnons are from linear spin-wave theory without anisotropy. The long waves' speed in the slowest direction couldn't be settled.", "The remaining notes are on the crystal's structure and ground state.", "In its magnetic order, a distortion strains the crystal by up to 1.4% and shifts atoms by up to 0.04 Å, which is averaged out in the structure that is given.", "Without a U, the gap in r²SCAN of a compound with moments on an open d shell can be several times too narrow.", "The ground state leaves out spin–orbit coupling, which is strong on Ru, and can change or remove the moments, and with them the order and any gap."]}, "run_times": {"this_property": ["r²SCAN single point, 18 runs (24 atoms, spin-polarised): from 8 s (96 k-points) to 59 s (90 k-points) on 16 vCPUs, summing to 7.3 min.", "r²SCAN single point, 2 runs (12 atoms, 160 k-points, spin-polarised): 26 to 48 s each on 4 vCPUs (Intel Xeon).", "UppASD, classical Heisenberg Monte Carlo temperature scan with the model's ground state and spin waves (4 spins and 20 couplings per cell, supercells of some thousands of spins): 30 s on 16 vCPUs (AMD EPYC).", "Together these used 2.2 vCPU-hours."]}}